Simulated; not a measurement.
{"formula": "Mg2Mn3TiS8", "space_group": "C2/m", "property": "magnetic moments under pressure", "method": {"name": "r²SCAN, from cells of slightly less and more volume with the shape and atoms relaxed, at 0 K", "program": "dft", "known_error": "In our tests of r²SCAN on three strongly magnetic metals, the net moment's fall with pressure was within 12% of the measured one in two of them, but three times too small in YFe₂, and in 29 crystals whose d ln m/d ln V was 1 or more, another meta-GGA found no magnetic order in half, and typically differed by a factor of two in the rest."}, "notes": ["The remaining notes are on the crystal's structure and ground state.", "Without a U, r²SCAN can turn an insulating sulfide or selenide with moments into a metal, as r²SCAN did GaV₄S₈ in our tests, though most such metals had no gap in HSE06 either.", "r²SCAN can give a metal moments that are too large, or that the real one lacks, and can choose the wrong order."], "caution": "The crystal's structure or ground state is in some doubt; see the notes after the results.", "values": {"log_moment_slope_with_log_volume": 0.29, "hydrostatic_bulk_modulus_GPa": 71.0}, "structure": {"cell": {"a": 12.384, "b": 7.467, "c": 7.477, "beta": 127.08}, "sites": [["Mg", "4i", 0.3762, 0, 0.6117], ["Mn", "2a", 0, 0, 0], ["Mn", "4e", 0.25, 0.25, 0], ["Ti", "2c", 0, 0, 0.5], ["S", "4i", 0.2427, 0, 0.7513], ["S", "4i", 0.2443, 0, 0.2064], ["S", "8j", 0.0092, 0.2256, 0.7511]], "relaxed_in": "r²SCAN", "starting_structure": "a calculated one from the Materials Project"}, "ground_state": {"method": "r²SCAN", "program": "dft", "energy_above_hull_meV_per_atom": 62, "magnetic_order": "ferrimagnetic"}, "notes_on_the_results": {"notes": ["With 2% less and more volume (steps of 0.02 in ln V), and the shape and atoms relaxed, in the same magnetic order, the pressure changes by +1.47 and −1.37 GPa, which is a bulk modulus of 71.0 GPa. Each 1% of volume changes a by 0.42%, b by 0.24% and c by 0.26%, and the angles too.", "The integral of the spin density's size, which is 0.97 μB per atom, changes by −0.59% when squeezed and by +0.58% when stretched, so d ln m/d ln V is 0.29. The net moment changes by +0.035 and −0.042 μB per formula unit.", "The remaining notes are on the crystal's structure and ground state.", "The crystal's relaxation began in space group R-3m with 14 atoms in the primitive cell, and didn't keep that symmetry.", "Against the structure on which the magnetic orders were first compared, the lowest one's relaxation strains the crystal by up to 4.6% and shifts atoms by up to 0.11 Å."]}, "run_times": {"this_property": ["r²SCAN relaxation in a fixed cell, 9 runs (14 atoms, 7×7×7 k-mesh, spin-polarised): from 38 s (3 steps) to 81 s (5 steps) on 16 vCPUs (AMD EPYC), summing to 8.3 min."]}}